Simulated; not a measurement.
{"formula": "Y6As5Te", "space_group": "C2/m", "property": "plasma frequency and Fermi velocity", "method": {"name": "r²SCAN+rVV10", "program": "The DFT code and BoltzTraP2 26.3.1", "known_error": "In our tests on 28 metals, its plasma frequencies missed the measured ones by 13% in the median and were mostly too high, most of all in the magnets Fe and FeSn, at 1.7 and 2.6 times the measured."}, "notes": ["BoltzTraP2 interpolated the bands from 205 irreducible k-points. The sums over the Fermi surface are at 300 K, without spin–orbit coupling. The plasma frequency is Drude's, unscreened. All electrons are taken to have one mean free path λ, which isn't calculated. Correlations that make electrons heavier are left out."], "values": {"plasma_frequency_eV": 3.19, "rms_fermi_velocity_1e5_m_per_s": 7.54, "resistivity_times_mean_free_path_1e-16_ohm_m2": 36.9, "lowest_plasma_frequency_eV": 3.11, "highest_plasma_frequency_eV": 3.31, "resistivity_times_mean_free_path_along_best_axis_1e-16_ohm_m2": 33.6, "resistivity_times_mean_free_path_along_worst_axis_1e-16_ohm_m2": 39.1}, "structure": {"cell": {"a": 7.182, "b": 12.426, "c": 7.174, "beta": 109.53}, "sites": [["Y", "4i", 0.2372, 0, 0.7574], ["Y", "8j", 0.2392, 0.1745, 0.2417], ["As", "2a", 0, 0, 0], ["As", "4g", 0, 0.3378, 0], ["As", "4h", 0, 0.1672, 0.5], ["Te", "2d", 0, 0.5, 0.5]], "relaxed_in": "r²SCAN+rVV10", "starting_structure": "a calculated one from the Alexandria database"}, "ground_state": {"method": "r²SCAN+rVV10", "program": "dft", "energy_above_hull_meV_per_atom": 0, "magnetic_order": "none"}, "notes_on_the_results": {"notes": ["The plasma frequency is 3.31 eV at 4° from the normal to the bc plane, 3.15 along b and 3.11 at 4° from c, with a root mean square of 3.19. On their own k-mesh, these sums have 0.17 states per eV and atom at the Fermi level.", "The resistivity times λ is 33.6 × 10⁻¹⁶ Ω m² at 8° from the normal to the bc plane, 38.8 along b and 39.1 at 8° from c, with a harmonic mean of 36.9."]}, "run_times": {"this_property": ["r²SCAN+rVV10 single point with band energies, 3 runs (12 atoms, 180 k-points): from 16 s (bands at 88 k-points) to 37 s (bands at 320 k-points) on 16 vCPUs (AMD EPYC), summing to 77 s.", "BoltzTraP2, band interpolation and Boltzmann transport, 2 runs (12 atoms, 3 bands): 3 s (88 irreducible k-points) and 6 s (205 irreducible k-points) on 4 vCPUs (AMD EPYC).", "Together these used 21 vCPU-minutes."]}}